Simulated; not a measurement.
{"formula": "K2Au2P2Se6", "space_group": "C2/m", "property": "electric field gradients and quadrupole couplings", "method": {"name": "r²SCAN+rVV10", "program": "dft", "known_error": "These runs use's own PAW data, which differ from the ground state's."}, "notes": ["The gradients are for atoms at rest. Vzz is the tensor's principal value of largest size. A coupling is the size of eQVzz/h, for the isotope's tabulated quadrupole moment Q (Stone, IAEA, INDC(NDS)-0833, 2021). A site's number counts its element's sites in the structure's order.", "Spin–orbit coupling is left out, which can move the gradients at and beside Au. In our tests it moved some heavy elements' by next to nothing, and Bi's in Bi₂Se₃ by over half.", "The remaining notes are on the crystal's structure and ground state.", "The gap in r²SCAN+rVV10 is typically 20 to 30% too narrow, by our tests."], "caution": "Some of these results are doubtful; see the notes after them.", "values": {"sites": {"K": {"Vzz_1e21_V_per_m2": 0.187, "asymmetry": 0.75, "isotope": "39K", "quadrupole_coupling_size_MHz": 0.273, "highest_NQR_line_MHz": 0.149}, "Au": {"Vzz_1e21_V_per_m2": -46.6, "asymmetry": 0.11, "Vzz_axis": "towards a neighbouring Se", "isotope": "197Au", "quadrupole_coupling_size_MHz": 616, "highest_NQR_line_MHz": 309}, "P": {"Vzz_1e21_V_per_m2": -1.46, "asymmetry": 0.0}, "Se1": {"Vzz_1e21_V_per_m2": 50.3, "asymmetry": 0.09}, "Se2": {"Vzz_1e21_V_per_m2": 41.9, "asymmetry": 0.91}}}, "structure": {"cell": {"a": 12.111, "b": 7.197, "c": 8.119, "beta": 115.47}, "sites": [["K", "4i", 0.2, 0, 0.7439], ["Au", "4g", 0, 0.2392, 0], ["P", "4i", 0.4767, 0, 0.3498], ["Se", "4i", 0.2822, 0, 0.1941], ["Se", "8j", 0.0759, 0.2463, 0.3283]], "relaxed_in": "r²SCAN+rVV10", "starting_structure": "a calculated one from the Materials Project"}, "ground_state": {"method": "r²SCAN+rVV10", "program": "dft", "energy_above_hull_meV_per_atom": 0, "magnetic_order": "none"}, "notes_on_the_results": {"notes": ["By Löwdin's projections in the DFT code, Au's d orbitals hold 9.72 electrons, and dxy + dx²−y² − (dxz + dyz)/2 − dz² is +0.22, with z along the axis of Vzz. These counts move charge from anions to cations, so they compare only between sites with like neighbours, and to about 0.03 electron. A positive imbalance makes Vzz more positive, but uneven p orbitals, which aren't counted, often outweigh it.", "The gradient at Au is less sure than the known error says. Those of linear gold(I) were 11 to 38% too small, and those of square-planar gold(III) up to 1.9 mm/s off, most of all where the measured one is near zero.", "Where the asymmetry is near 1, Vzz's sign and axis say little."]}, "run_times": {"this_property": ["r²SCAN+rVV10 single point with electric field gradients (12 atoms, 135 k-points): 34 s on 4 vCPUs (Intel Xeon).", "r²SCAN+rVV10 single point (12 atoms, 135 k-points): 16 s on 16 vCPUs (AMD EPYC).", "Together these used 6.5 vCPU-minutes."]}}